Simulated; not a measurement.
{"formula": "C12H12BIN8Pb", "space_group": "P-1", "property": "relaxed structure and formation energy", "method": {"name": "r²SCAN+rVV10", "program": "dft", "known_error": "On molecular and organic crystals with hydrogen in our tests, none with a Hubbard U, it put 14 formation energies 0.1 eV per atom below their measured enthalpies, and made volumes 5% too small, on average. Its competing phases and elements may have used any of our builds. Put on one zero, their energies agreed within 0.13 meV per atom in nine of ten, but about one magnetic run in fifty ended in another state."}, "notes": ["The values with spin–orbit coupling rest on a further run, with no atom moved. All the others leave it out.", "The hull is built from a list of measured and predicted phases of these elements, in the same method. Most of those were relaxed by a learned potential and then loosely by DFT, which in a few left the potential's cell as it was.", "Without spin–orbit coupling, which lowers free atoms of Tl, Pb, Bi and Po, the cohesive energy is too high.", "The formation energy leaves out zero-point energy, which matters with so much hydrogen.", "An organic compound can lie far above the hull and still keep, since its bonds change only over high barriers.", "The groups are judged by their atoms' distances, and leave out bonds to metals.", "A label such as C1 counts that element's sites, in the structure's order.", "Our list of phases has no other structure of this formula, so none was compared.", "Without spin–orbit coupling, the gap in r²SCAN+rVV10 of a halide of Tl or Pb is typically about 10% too narrow.", "With spin–orbit coupling a gap in r²SCAN+rVV10 is usually too narrow, so it needn't be nearer the real one than the gap without."], "caution": "Some of these results are doubtful; see the notes after them.", "values": {"formation_energy_eV_per_atom": -0.123, "energy_above_hull_meV_per_atom": 168, "cohesive_energy_eV_per_atom": 4.97, "band_gap_eV": 3.86, "gap_is_direct": false, "least_direct_gap_eV": 3.88, "density_g_per_cm3": 2.45, "volume_Å3_per_atom": 11.85, "magnetic_order": "none", "formation_energy_with_spin_orbit_eV_per_atom": -0.114, "band_gap_with_spin_orbit_eV": 3.39, "least_direct_gap_with_spin_orbit_eV": 3.42, "covalent_groups_of_non_metals_per_formula_unit": {"C12H12BN8": 1}, "dimensions_of_bonding": 2, "is_polar": false, "nearest_neighbours_Å": {"C–H": 1.08, "C–N": 1.32, "B–N": 1.53, "Pb–N": 2.4, "H–I": 3.02}, "neighbours": {"Pb": "4 N at 2.40 to 2.63 Å and 1 I at 3.22 Å", "B": "4 N (1 at 1.53 and 3 at 1.54 Å)", "C1, C2, C5, C7, C8, C9, C10 and C11": "1 H at 1.08 Å, 1 C at 1.36 to 1.37 Å and 1 N at 1.37 to 1.38 Å (C–C–N 107 to 109°)", "C3, C4, C6 and C12": "1 H at 1.08 Å and 2 N at 1.32 to 1.36 Å (N–C–N 111 to 112°)", "N1, N2, N4 and N7": "2 C at 1.32 to 1.38 Å (106 to 107° apart) and 1 Pb at 2.40 to 2.63 Å", "N3, N5, N6 and N8": "2 C at 1.35 to 1.38 Å (106° apart) and 1 B at 1.53 to 1.54 Å", "H1, H2, H3, H4, H5, H6, H7, H8, H9, H10, H11 and H12": "1 C at 1.08 Å", "I": "1 H at 3.02 Å (bonded to another atom) and 1 Pb at 3.22 Å"}, "shortest_distances_of_other_pairs_Å": {"Pb–C": 3.33, "Pb–Pb": 3.85}, "lowest_mixture_of_other_formulas": [{"formula": "C3H6N6", "space_group": "P2_1/c", "share_of_atoms": 0.321, "formation_energy_eV_per_atom": -0.23}, {"formula": "NH3", "space_group": "P2_13", "share_of_atoms": 0.286, "formation_energy_eV_per_atom": -0.365, "structure_is_from": "the Materials Project"}, {"formula": "C", "share_of_atoms": 0.279}, {"formula": "BN", "space_group": "P6_3/mmc", "share_of_atoms": 0.057, "formation_energy_eV_per_atom": -1.409, "structure_is_from": "the Materials Project"}, {"formula": "PbI2", "space_group": "P6_3mc", "share_of_atoms": 0.043, "formation_energy_eV_per_atom": -0.732, "structure_is_from": "the Materials Project"}, {"formula": "Pb", "share_of_atoms": 0.014}], "energy_above_that_mixture_meV_per_atom": 168}, "structure": {"cell": {"a": 8.449, "b": 10.052, "c": 10.88, "alpha": 101.67, "beta": 105.27, "gamma": 103.9}, "sites": [["Pb", "2i", 0.0492, 0.1689, 0.1417], ["B", "2i", 0.2737, 0.3553, 0.7285], ["C", "2i", 0.0309, 0.7536, 0.4529], ["C", "2i", 0.0918, 0.7974, 0.5883], ["C", "2i", 0.1485, 0.1101, 0.7649], ["C", "2i", 0.1651, 0.5742, 0.7655], ["C", "2i", 0.157, 0.6046, 0.9649], ["C", "2i", 0.1868, 0.2848, 0.4718], ["C", "2i", 0.2063, 0.4854, 0.9345], ["C", "2i", 0.286, 0.5456, 0.2937], ["C", "2i", 0.3461, 0.1167, 0.9403], ["C", "2i", 0.4027, 0.2384, 0.9062], ["C", "2i", 0.434, 0.6471, 0.3058], ["C", "2i", 0.4558, 0.4336, 0.2396], ["N", "2i", 0.0465, 0.228, 0.3657], ["N", "2i", 0.1321, 0.6598, 0.8585], ["N", "2i", 0.1471, 0.2983, 0.5849], ["N", "2i", 0.1859, 0.0369, 0.8508], ["N", "2i", 0.212, 0.467, 0.8069], ["N", "2i", 0.2761, 0.2336, 0.7936], ["N", "2i", 0.3007, 0.412, 0.2519], ["N", "2i", 0.4575, 0.4252, 0.7293], ["H", "2i", 0.0303, 0.076, 0.6822], ["H", "2i", 0.0982, 0.7588, 0.3816], ["H", "2i", 0.1551, 0.5857, 0.6674], ["H", "2i", 0.1407, 0.6548, 0.0562], ["H", "2i", 0.2232, 0.8459, 0.6543], ["H", "2i", 0.1706, 0.5593, 0.3116], ["H", "2i", 0.2384, 0.4141, 0.9918], ["H", "2i", 0.3167, 0.3154, 0.4689], ["H", "2i", 0.4082, 0.081, 1.0218], ["H", "2i", 0.4697, 0.7623, 0.3338], ["H", "2i", 0.4923, 0.6505, 0.7915], ["H", "2i", 0.5221, 0.3249, 0.9487], ["I", "2i", 0.3179, 0.0094, 0.2563]], "relaxed_in": "r²SCAN+rVV10", "before_relaxation": {"source": "a measured one from the Crystallography Open Database", "space_group": "P-1", "cell": {"a": 8.546, "b": 10.034, "c": 10.965, "alpha": 102.07, "beta": 104.41, "gamma": 103.88}, "sites": [["Pb", "2i", 0.0647, 0.1728, 0.1484], ["B", "2i", 0.2679, 0.3538, 0.7265], ["C", "2i", 0.0296, 0.7534, 0.4541], ["C", "2i", 0.085, 0.7967, 0.5885], ["C", "2i", 0.1361, 0.1147, 0.7693], ["C", "2i", 0.1542, 0.5703, 0.7625], ["C", "2i", 0.1617, 0.6113, 0.9643], ["C", "2i", 0.1894, 0.2872, 0.4741], ["C", "2i", 0.2133, 0.4955, 0.9349], ["C", "2i", 0.2979, 0.5518, 0.296], ["C", "2i", 0.3296, 0.1082, 0.9293], ["C", "2i", 0.3919, 0.2265, 0.8961], ["C", "2i", 0.4407, 0.6521, 0.3062], ["C", "2i", 0.4632, 0.4372, 0.2418], ["N", "2i", 0.0554, 0.2315, 0.3678], ["N", "2i", 0.1232, 0.6589, 0.8541], ["N", "2i", 0.1469, 0.2986, 0.5842], ["N", "2i", 0.1672, 0.0382, 0.8511], ["N", "2i", 0.2084, 0.4672, 0.805], ["N", "2i", 0.2666, 0.2304, 0.7917], ["N", "2i", 0.3096, 0.4162, 0.2531], ["N", "2i", 0.4506, 0.4205, 0.7282], ["H", "2i", 0.0337, 0.0905, 0.7027], ["H", "2i", 0.0967, 0.7579, 0.3992], ["H", "2i", 0.1403, 0.5779, 0.6776], ["H", "2i", 0.1532, 0.6527, 0.0456], ["H", "2i", 0.1975, 0.8379, 0.6416], ["H", "2i", 0.2042, 0.5712, 0.3151], ["H", "2i", 0.2465, 0.4435, 0.9921], ["H", "2i", 0.3006, 0.3153, 0.4726], ["H", "2i", 0.389, 0.0785, 0.9963], ["H", "2i", 0.4622, 0.7508, 0.3315], ["H", "2i", 0.4923, 0.6362, 0.7836], ["H", "2i", 0.4994, 0.2932, 0.936], ["I", "2i", 0.3272, 0.0202, 0.2593]]}}, "measured": ["Measured at 100 K: a = 8.546 Å, b = 10.034 Å, c = 10.965 Å, α = 102.07°, β = 104.41° and γ = 103.88° (Inorganic Chemistry, 2004; COD 4310358). The relaxed volume is 2.0% smaller. In the measured cell, the relaxed fractional coordinates put every atom but H within 0.17 Å of its measured place, and every H within 0.32 Å. A measured place of H is often rough, above all where it was found with X-rays, which hardly see H and put it too near the atom that it is bonded to."], "notes_on_the_results": {"notes": ["DFT reaches this structure both by itself and after a learned potential has taken the relaxation's first steps. No distortion of lower symmetry was looked for, except any that an order of spins or orbitals brings, so the crystal may be unstable against one.", "The strongest bonds, judged by their lengths, form layers, and the shortest contact between those is C–H at 2.43 Å. Between atoms other than H it is C–C at 3.33 Å.", "The formation energy is relative to fcc Pb, α-rhombohedral B, graphite, N₂ molecules, H₂ molecules and solid I₂.", "No moments survive from a start with parallel spins.", "The band gap is indirect, from the zone-boundary point k = (0, 0.5, −0.5) to the zone-boundary point k = (−0.5, 0.5, 0.5). The least direct gap lies at the zone-boundary point k = (0, 0.5, −0.5). Here k is in the reciprocal axes of the conventional cell.", "Its band edges weren't searched for again with spin–orbit coupling, so its gap with that may be too wide."]}, "run_times": {"relaxation_and_ground_state": ["The learned potential PET-MAD, first guess at the structure, which DFT may not use (70 atoms): 49 s on 4 vCPUs (AMD EPYC).", "r²SCAN+rVV10 single point, 3 runs (70 atoms, 12 k-points): from 12 s to 22 s (spin-polarised) on 16 vCPUs (AMD EPYC), summing to 56 s.", "r²SCAN+rVV10 relaxation, 5 runs (70 atoms): from 14 s (12 k-points, 2 steps) to 58 s (12 k-points, 15 steps) on 16 vCPUs (AMD EPYC), summing to 2.8 min.", "r²SCAN+rVV10 single point with band energies, 2 runs (70 atoms, 12 k-points): 37 s (bands at 68 k-points) and 46 s (bands at 37 k-points) on 16 vCPUs (AMD EPYC).", "r²SCAN+rVV10+SOC single point with band energies (70 atoms, 12 k-points, bands at 13 k-points): 47 s on 16 vCPUs (AMD EPYC).", "Together these used 98 vCPU-minutes."]}}